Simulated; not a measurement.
{"formula": "BaGaF5", "space_group": "P2_1", "property": "band gap", "method": {"name": "HSE06, without phonons or spin–orbit coupling, but for the values that name the coupling", "program": "dft"}, "structure": {"cell": {"a": 5.402, "b": 9.664, "c": 7.544, "beta": 91.33}, "sites": [["Ba", "2a", 0.0168, 0, 0.3872], ["Ba", "2a", 0.4773, 0.6568, 0.1383], ["Ga", "2a", 0.0226, 0.368, 0.0768], ["Ga", "2a", 0.4683, 0.7631, 0.6277], ["F", "2a", 0.0186, 0.2355, 0.8958], ["F", "2a", 0.0789, 0.4842, 0.2676], ["F", "2a", 0.1799, 0.7415, 0.7888], ["F", "2a", 0.2325, 0.4721, 0.9357], ["F", "2a", 0.2434, 0.7506, 0.4345], ["F", "2a", 0.2568, 0.9488, 0.028], ["F", "2a", 0.2701, 0.267, 0.5303], ["F", "2a", 0.3134, 0.2611, 0.1662], ["F", "2a", 0.4101, 0.9494, 0.6499], ["F", "2a", 0.4823, 0.572, 0.6454]], "relaxed_in": "r²SCAN", "starting_structure": "a guess, made by putting other elements into another crystal's structure, and relaxing or resizing it with learned potentials"}, "values": {"band_gap_eV": 8.39, "gap_type": "direct", "valence_top_at": "Γ", "conduction_bottom_at": "Γ", "least_direct_gap_eV": 8.39, "band_gap_with_spin_orbit_eV": 8.39}, "ground_state": {"method": "r²SCAN", "program": "dft", "energy_above_hull_meV_per_atom": 13, "band_gap_eV": 6.95, "magnetic_order": "none"}, "notes_on_the_results": {"notes": ["Spin–orbit coupling doesn't change the gap in r²SCAN on this structure, and so is taken not to change HSE06's.", "The remaining notes are on the crystal's structure and ground state.", "The crystal lies 13 meV per atom above another structure of this formula, a measured one (COD 1529817) in space group P2_12_12_1."], "on_the_method": {"known_error": "In our tests on 19 halides to which it gave over 6 eV, HSE06 was 2 eV narrower than the measured gap on average."}}, "run_times": {"this_property": ["HSE06 single point with band energies (28 atoms, 12 k-points, bands at 4 k-points): 30 s on 16 vCPUs (AMD EPYC).", "r²SCAN+SOC single point with band energies (28 atoms, 24 k-points, with a search for the band edges over many further k-points): 2.1 min on 16 vCPUs (AMD EPYC).", "Together these used 41 vCPU-minutes.", "Of these, the runs added for a study of the band edges with spin–orbit coupling (methods run: r²SCAN+SOC) used 33 vCPU-minutes.", "A calculation may also rest on runs that weren't added for it."]}}